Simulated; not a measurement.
{"formula": "Tb2OSeF2", "space_group": "P6_3/m", "property": "lattice thermal conductivity", "of": {"temperature_K": 300}, "method": {"name": "the phonons' Boltzmann equation with three-phonon, four-phonon and isotope scattering, and wave-like tunnelling between branches, on forces from r²SCAN", "program": "Our DFT code, phono3py 4.13 and FourPhonon 1.3, with our own scripts for the force constants", "known_error": "In our test of r²SCAN near 300 K on 44 crystals that are bonded in three dimensions, it lay typically 13% above single crystals' measured values and 50% above polycrystals', and one in ten was off by a factor of 2."}, "notes": ["The crystal is taken as perfectly ordered, and any mixing of its elements on one kind of site, as in a solid solution, would usually lower the conductivity, and greatly if their masses differ widely.", "The conductivity is a mean over directions, for the perfect lattice as it is at 0 K, whether or not that survives to this temperature.", "The force constants were fitted to the forces in 40 randomly displaced supercells, with Born charges found by perturbation theory in our DFT code with r²SCAN.", "The strongest bonds set the cubic forces' share, which says little of a loosely held atom.", "The carriers' medians are weighted by the heat that each mode carries, and that of the free path needn't be the product of the other two. These medians follow whichever modes still carry the heat, so more scattering can raise them.", "The carriers' speed along a direction is only its part that way, and the figures that name no direction are of the mean.", "Branches are counted from the lowest at each wavevector.", "The phonons' mesh has 135 wavevectors, and a listed mode's share of the heat is that of all its equivalent wavevectors together. The modes nearest Γ also stand for the longer waves that the mesh misses, so their shares, and those of the lowest frequencies, depend on the mesh.", "Tunnelling between branches is in the conductivity, and is left out of the shares of the heat and of the medians.", "The 4f levels of Tb, which scatter phonons and hold heat in a real crystal, are left out.", "An element's sites are numbered in the order in which the structure lists them.", "Wavevectors q are in the reciprocal axes of the conventional cell.", "Our tests of these vibrations against measurement had no crystal with a partly filled 4f shell in the core.", "The remaining notes are on the crystal's structure and ground state.", "Tb is calculated as trivalent, with its 4f electrons held in the core, so their moment and levels are left out. Its PAW file is pslibrary's, regenerated with an added f projector that was set by agreement with VASP.", "Tb's filled 4f level can really lie above the anions' bands, and narrow the gap greatly.", "The gap in r²SCAN is usually too narrow, unless a real 4f level lies inside it."], "values": {"conductivity_W_per_m_K": 3.5, "conductivity_by_axis_W_per_m_K": {"a": 2.1, "b": 2.1, "c": 6.2}, "isotopically_pure_conductivity_W_per_m_K": 3.5, "conductivity_in_100_nm_grains_W_per_m_K": 2.5, "conductivity_by_axis_within_one_100_nm_grain_W_per_m_K": {"a": 1.4, "b": 1.4, "c": 4.8}, "frequency_below_which_heat_is_carried_in_100_nm_grains_cm-1": {"50%": 68, "90%": 148}, "percent_of_heat_by_the_lowest_three_branches_in_100_nm_grains": 45, "lattice_thermal_diffusivity_mm2_per_s": 1.5, "isochoric_heat_capacity_MJ_per_m3_K": 2.26, "heat_carriers": {"median_free_path_nm": 24, "median_speed_km_per_s": 2.2, "median_lifetime_ps": 12, "percent_of_heat_capacity_that_carries_half_the_heat": 0.9}, "heat_carriers_along_the_best_direction": {"median_speed_km_per_s": 1.6, "median_lifetime_ps": 7.6, "percent_of_heat_capacity_that_carries_half_the_heat": 1.8}, "heat_carriers_along_the_worst_direction": {"median_speed_km_per_s": 1.9, "median_lifetime_ps": 26, "percent_of_heat_capacity_that_carries_half_the_heat": 0.12}, "frequency_below_which_heat_is_carried_cm-1": {"50%": 49, "90%": 137}, "percent_of_heat_by_frequency_cm-1": {"0 to 40": 32, "40 to 60": 25, "60 to 80": 14, "80 to 100": 10, "100 to 120": 5, "120 to 140": 5, "140 to 160": 4, "160 to 180": 1, "over 180": 4}, "percent_of_heat_by_branch": {"1": 17, "2": 18, "3": 23, "4": 6, "5": 4, "6": 4, "7 to 108": 29}, "modes_that_carry_the_most_heat": [{"branch": 3, "at": "q = (1/3, 0, 0)", "equivalent_wavevectors": 6, "frequency_cm-1": 42, "speed_km_per_s": 3.8, "lifetime_ps": 29, "percent_of_heat": 9.4}, {"branch": 3, "at": "q = (0, 0, 1/15)", "equivalent_wavevectors": 2, "frequency_cm-1": 31, "speed_km_per_s": 5.1, "lifetime_ps": 71, "percent_of_heat": 7.3}, {"branch": 2, "at": "q = (1/3, 0, 1/15)", "equivalent_wavevectors": 12, "frequency_cm-1": 31, "speed_km_per_s": 2.6, "lifetime_ps": 31, "percent_of_heat": 7.1}, {"branch": 1, "at": "q = (1/3, 0, 0)", "equivalent_wavevectors": 6, "frequency_cm-1": 24, "speed_km_per_s": 2.2, "lifetime_ps": 49, "percent_of_heat": 5.4}, {"branch": 1, "at": "q = (1/3, 0, 1/15)", "equivalent_wavevectors": 12, "frequency_cm-1": 28, "speed_km_per_s": 2.3, "lifetime_ps": 26, "percent_of_heat": 4.7}, {"branch": 2, "at": "q = (1/3, 0, 2/15)", "equivalent_wavevectors": 12, "frequency_cm-1": 40, "speed_km_per_s": 2.3, "lifetime_ps": 20, "percent_of_heat": 2.7}, {"branch": 2, "at": "q = (1/3, 0, 0)", "equivalent_wavevectors": 6, "frequency_cm-1": 25, "speed_km_per_s": 2.5, "lifetime_ps": 18, "percent_of_heat": 2.6}, {"branch": 4, "at": "q = (1/3, 0, 1/15)", "equivalent_wavevectors": 12, "frequency_cm-1": 49, "speed_km_per_s": 2.3, "lifetime_ps": 12, "percent_of_heat": 2.2}], "heat_capacity_weighted_anharmonic_linewidth_percent_of_frequency": 1.9, "cubic_forces_at_classical_thermal_displacements_percent_of_harmonic": 16, "four_phonon_percent_of_heat_carrying_phonons_scattering": 5, "tunnelling_percent_of_conductivity": 11}, "structure": {"cell": {"a": 13.37, "c": 3.74}, "sites": [["Tb", "6h", 0.0553, 0.2887, 0.25], ["Tb", "6h", 0.1171, 0.603, 0.25], ["O", "6h", 0.4267, 0.0144, 0.25], ["Se", "6h", 0.487, 0.2811, 0.25], ["F", "6h", 0.0664, 0.7521, 0.25], ["F", "6h", 0.2076, 0.1062, 0.25]], "relaxed_in": "r²SCAN", "starting_structure": "a calculated one from the Materials Project"}, "ground_state": {"method": "r²SCAN", "program": "our DFT code", "energy_above_hull_meV_per_atom": 0, "magnetic_order_without_4f_moments": "none"}, "notes_on_the_results": {"notes": ["The conductivity would be 5% higher without four-phonon scattering, and unchanged in the relaxation-time approximation.", "Our own correction for the longest sound waves, which phono3py's mesh samples poorly, gives 13% of the conductivity.", "The grains' walls are taken to scatter every phonon. The conductivity in grains includes 0.36 W/(m K) of tunnelling, which was calculated again with the walls' scattering added to the modes' widths. The values by axis within one grain include tunnelling.", "Tunnelling isn't calculated again for the mean values without four-phonon scattering and with one isotope of each element, but is held at 0.36 W/(m K).", "By the fitted force constants, the lowest optical mode at Γ is 58 cm⁻¹, moving the atoms mostly perpendicular to c, with 84% of its kinetic energy on Tb (43% on Tb2 and 41% on Tb1); and the lowest mode of the waves that double the cell, at M, is 31 cm⁻¹, moving the atoms mostly perpendicular to c, with 73% of its kinetic energy on Tb (39% on Tb2 and 34% on Tb1) and 17% on Se. Under 40 cm⁻¹ the fit can be off by tens of cm⁻¹, and can hide a weak instability. A mode can be low because its atoms are heavy, so these shares needn't show which atom is held most loosely.", "A separate calculation of its harmonic spectrum, by frozen waves, found no imaginary mode at its own wavevectors."]}, "run_times": {"this_property": ["Drawing of randomly displaced supercells: 2 s on 4 vCPUs (Intel Xeon).", "Our DFT code, r²SCAN single point, 44 runs: from 13 s (108 atoms, 2 k-points) to 63 s (180 atoms, 4 k-points) on 16 vCPUs, summing to 18 min.", "Our DFT code, r²SCAN DFPT permittivity and Born charges with their ground state (36 atoms, 24 k-points, 160-point k-mesh for the field's response in a reduced basis): 11 min on 16 vCPUs (AMD EPYC).", "phono3py and FourPhonon, phonon Boltzmann transport with three-phonon scattering and randomly sampled four-phonon processes, after a fit of force constants to given forces (36 atoms, 135 three-phonon q-points): 7.8 min on 16 vCPUs (AMD EPYC).", "Together these used 9.9 vCPU-hours."]}}